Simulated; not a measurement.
{"formula": "ThWB4", "space_group": "Cmmm", "property": "relaxed structure and formation energy", "method": {"name": "r²SCAN", "program": "our DFT code", "known_error": "On alloys and other crystals with few anions or none in our tests, it missed measured formation enthalpies by 0.05 eV per atom and volumes by 1.5% on average. Its competing phases and elements may have used one too. Put on one zero, their energies agreed within 0.13 meV per atom in nine of ten, but about one magnetic run in fifty ended in another state."}, "notes": ["A learned potential took the relaxation's first steps, and DFT finished it. No distortion of lower symmetry was looked for, except any that an order of spins or orbitals brings, so the crystal may be unstable against one.", "The values with spin–orbit coupling rest on a further run, with no atom moved. All the others leave it out. In our tests on ThN and ThTe, the coupling raised the formation energy by 0.01 eV per atom in our DFT code, but by 0.06 and 0.03 in VASP.", "The hull is built from a list of measured and predicted phases of these elements, in the same method. Most of those were relaxed by a learned potential and then loosely by DFT, which in a few left the potential's cell as it was.", "In our tests the cohesive energies of 22 transition metals missed by 0.4 eV per atom on average, and a compound carries its elements' errors in proportion.", "In our tests the cohesive energies of Th to Cm missed by up to 1 eV per atom.", "The states at the Fermi level are averaged over about 0.1 eV.", "A label such as B1 counts that element's sites, in the structure's order.", "The formation energy is relative to fcc Th, bcc W and α-rhombohedral B.", "Thorium has no stable isotope, so this crystal is radioactive."], "values": {"formation_energy_eV_per_atom": -0.556, "energy_above_hull_meV_per_atom": 0, "cohesive_energy_eV_per_atom": 7.0, "band_gap_eV": 0.0, "states_at_fermi_level_per_eV_per_atom": 0.33, "unenhanced_sommerfeld_coefficient_mJ_per_K2_per_mol_of_atoms": 0.78, "density_g_per_cm3": 11.18, "volume_Å3_per_atom": 11.37, "magnetic_order": "none", "formation_energy_with_spin_orbit_eV_per_atom": -0.549, "band_gap_with_spin_orbit_eV": 0.0, "states_at_fermi_level_with_spin_orbit_per_eV_per_atom": 0.34, "dimensions_of_bonding": 3, "is_polar": false, "nearest_neighbours_Å": {"B–B": 1.74, "W–B": 2.41, "Th–B": 2.78}, "neighbours": {"Th": "14 B (2 at 2.78, 8 at 2.85 and 4 at 2.87 Å), 4 W (2 at 3.12 and 2 at 3.19 Å) and 5 Th (2 at 3.76, 1 at 3.82 and 2 at 3.89 Å)", "W": "10 B (2 at 2.41 and 8 at 2.44 Å), 1 W at 2.57 Å and 4 Th (2 at 3.12 and 2 at 3.19 Å)", "B1": "3 B (2 at 1.88 and 1 at 1.94 Å), 2 W at 2.41 Å and 4 Th at 2.85 Å", "B2": "3 B (1 at 1.74 and 2 at 1.77 Å), 4 W at 2.44 Å and 2 Th at 2.78 Å", "B3": "3 B (1 at 1.77, 1 at 1.87 and 1 at 1.88 Å), 2 W at 2.44 Å and 4 Th (2 at 2.85 and 2 at 2.87 Å)"}, "lowest_mixture_of_other_formulas": [{"formula": "ThB4", "space_group": "P4/mbm", "share_of_atoms": 0.833, "formation_energy_eV_per_atom": -0.652, "structure_is_from": "the Materials Project"}, {"formula": "W", "share_of_atoms": 0.167}], "energy_above_that_mixture_meV_per_atom": -13}, "measured": ["Measured: density 11.25 g/cm³ (X-ray density, X-ray diffraction)."], "structure": {"cell": {"a": 7.512, "b": 9.651, "c": 3.764}, "sites": [["Th", "4i", 0, 0.1979, 0], ["W", "4g", 0.329, 0, 0], ["B", "4h", 0.1292, 0, 0.5], ["B", "4j", 0, 0.4101, 0.5], ["B", "8q", 0.2203, 0.3439, 0.5]], "relaxed_in": "r²SCAN", "before_relaxation": {"source": "a calculated one from the Materials Project", "space_group": "Cmmm", "cell": {"a": 7.512, "b": 9.656, "c": 3.764}, "sites": [["Th", "4i", 0, 0.198, 0], ["W", "4g", 0.3289, 0, 0], ["B", "4h", 0.1284, 0, 0.5], ["B", "4j", 0, 0.41, 0.5], ["B", "8q", 0.2204, 0.3438, 0.5]]}}, "notes_on_the_results": {"notes": ["Another structure of this formula, one built by analogy with a form of PuWB₄, in space group Pbam, lies 3 meV per atom below the crystal, which counts as a tie, and has nearly the same volume.", "The relaxed crystal is itself among the listed phases, one from the Materials Project, and the Materials Project or the COD lists a sample in its space group.", "No lower state came from starting with parallel or opposed spins."]}, "run_times": {"relaxation_and_ground_state": ["Our DFT code, r²SCAN single point, 9 runs (12 atoms): from 6 s (256 k-points, light settings) to 17 s (640 k-points) on 4 vCPUs (AMD EPYC), summing to 1.7 min.", "Our DFT code, r²SCAN single point, 4 runs (24 atoms, spin-polarised, light settings): from 9 s (5×5×5 k-mesh) to 11 s (120 k-points) on 16 vCPUs (AMD EPYC), summing to 40 s.", "Our DFT code, r²SCAN relaxation, 2 runs (12 atoms): 9 s (288 k-points, 6 steps) and 20 s (640 k-points, 4 steps) on 16 vCPUs.", "Our DFT code, r²SCAN single point with band energies (12 atoms, 336 k-points, bands at 272 k-points): 13 s on 16 vCPUs (AMD EPYC).", "Our DFT code, r²SCAN single point with density of states (12 atoms, 128 k-points, 1,024-point k-mesh for the density of states): 8 s on 16 vCPUs (AMD EPYC).", "Our DFT code, r²SCAN+SOC single point with density of states (12 atoms, 128 k-points, 1,024-point k-mesh for the density of states): 26 s on 16 vCPUs (AMD EPYC).", "Together these used 38 vCPU-minutes."]}}